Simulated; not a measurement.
{"formula": "Rb2PdF6", "space_group": "Fm-3m", "property": "infrared spectrum", "method": {"name": "r²SCAN, from the harmonic vibrations at Γ and the Born charges", "program": "dft", "known_error": "In our tests of r²SCAN on 200 measured infrared and Raman lines of 41 crystals, half of the frequencies were within 1.6% and nine in ten within 7%, soft ones worst, but no intensity was compared with a measurement."}, "notes": ["By symmetry, the optical modes are A1g + Eg + 2T2g, seen in Raman spectra alone; 3T1u, seen in infrared spectra alone; and T1g + T2u, seen in neither.", "Only a few kinds of bond are examined in naming a mode's motion, so it may also stretch others.", "The lines are at their harmonic, transverse frequencies. Stability away from Γ wasn't calculated. Intensities are areas, averaged over directions and for a mole of the formula as it's written. A relative one has the largest as 100, and is null where symmetry forbids the line. Only the main shares of the kinetic energy are given.", "The remaining notes are on the crystal's structure and ground state.", "In our tests on compounds of Rh, Ir, Pd, Pt or Au with oxygen or a halogen, the gap in r²SCAN was typically 30 to 50% narrower than HSE06's, which may itself be too wide."], "values": {"infrared_active_lines": 3, "strongest_line_cm-1": 596, "its_intensity_km_per_mol": 788, "total_intensity_km_per_mol": 1027, "highest_polar_longitudinal_frequency_cm-1": 628, "lines": [{"frequency_cm-1": 77, "symmetry": "T1g", "relative_intensity": null, "raman_active": false, "kinetic_energy": "F 100%", "motion": "turns PdF₆ groups"}, {"frequency_cm-1": 81, "symmetry": "T2g", "relative_intensity": null, "raman_active": true, "kinetic_energy": "Rb 100%"}, {"frequency_cm-1": 90, "symmetry": "T1u", "relative_intensity": 22, "raman_active": false, "kinetic_energy": "Rb 56%, Pd 23%, F 21%"}, {"frequency_cm-1": 225, "symmetry": "T2g", "relative_intensity": null, "raman_active": true, "kinetic_energy": "F 100%", "motion": "bends PdF₆ groups"}, {"frequency_cm-1": 235, "symmetry": "T2u", "relative_intensity": null, "raman_active": false, "kinetic_energy": "F 100%", "motion": "bends PdF₆ groups"}, {"frequency_cm-1": 284, "symmetry": "T1u", "relative_intensity": 8, "raman_active": false, "kinetic_energy": "F 81%, Pd 18%", "motion": "bends PdF₆ groups"}, {"frequency_cm-1": 540, "symmetry": "Eg", "relative_intensity": null, "raman_active": true, "kinetic_energy": "F 100%", "motion": "stretches Pd–F antisymmetrically"}, {"frequency_cm-1": 559, "symmetry": "A1g", "relative_intensity": null, "raman_active": true, "kinetic_energy": "F 100%", "motion": "stretches Pd–F symmetrically"}, {"frequency_cm-1": 596, "symmetry": "T1u", "relative_intensity": 100, "raman_active": false, "kinetic_energy": "F 68%, Pd 32%", "motion": "stretches Pd–F antisymmetrically"}]}, "structure": {"cell": {"a": 8.538}, "sites": [["Rb", "8c", 0.25, 0.25, 0.25], ["Pd", "4a", 0, 0, 0], ["F", "24e", 0.2246, 0, 0]], "relaxed_in": "r²SCAN", "starting_structure": "a calculated one from the Materials Project"}, "ground_state": {"method": "r²SCAN", "program": "dft", "energy_above_hull_meV_per_atom": 0, "magnetic_order": "none"}, "notes_on_the_results": {"notes": ["The Born charges, as means over directions and each element's atoms, are 1.22 for Rb, 2.49 for Pd and −0.82 for F. A line's dipole needn't follow from the mean Born charges, since their principal values run from −1.36 to −0.55 for F. A flat surface's strongest phonon polariton, at which the permittivity is −1, lies at 618 cm⁻¹."]}, "run_times": {"this_property": ["r²SCAN DFPT Γ-point phonons, permittivity and Born charges with their ground state (9 atoms, 5×5×5 k-mesh, further k-points of its own for the field's response): 17 s on 16 vCPUs (AMD EPYC)."]}}